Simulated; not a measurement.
{"formula": "Li4CuCo5O12", "space_group": "C2", "property": "orbital make-up of the electronic states", "method": {"name": "r²SCAN+U (U = 3 eV on Cu and 2.3 eV on Co), with Löwdin's projections of the states", "program": "our DFT code", "known_error": "In our tests on eleven compounds of Cr to Ni, VASP's U, which acts on other orbitals than our DFT code's, gave the d states 1 to 9 points more of the valence edge, in one made the lowest empty state another band's, and moved the d states' centre up by up to 0.4 eV and the anion's p down by up to 0.6 in the five where those were compared, while another choice of orbitals often changes a share by 10 to 60% of itself."}, "notes": ["Our DFT code projects the states on free atoms' orbitals, made orthogonal by Löwdin's method, and our own script averages over energy, so counts and shares are approximate.", "A shell's centre is the mean energy of the middle 80% of its filled states, over all its element's atoms, and its marks are the means around their 10% and 90% points. Its count includes its share of the bonds, so a formally empty shell has one too.", "What a shell has below the lowest energy that is counted, as in the 2s bands of N, O and F, is left out, so its count can be short.", "Energies are from the valence-band top, and states are counted down to −12 eV. A shell may have gaps between its marks, so its centre is a mean and needn't be a level. Weight in a distant band can pull a mark far out, and the centre too.", "The U lowers the filled states of the shell that it acts on and raises the empty ones, so these figures depend on its size.", "The shares of the highest filled and the lowest empty state are means over any states that are degenerate with them. Those within 0.3 eV can differ, since a flatter band nearby can outweigh that state.", "The rest of the states lies in shells that aren't named, such as most elements' outer s, or in no orbital, as between the atoms. Most metals' empty p shells aren't projected on, so their neighbours' counts and shares take in part of that weight.", "The remaining notes are on the crystal's structure and ground state.", "In our tests on ten oxides and oxychlorides of divalent Cu, the gap in r²SCAN with a U missed measured ones by 0.4 eV on average, and was from 1.0 too narrow to 0.4 too wide.", "r²SCAN+U can choose the wrong magnetic order, or give one to a crystal that really has none.", "Where Cu is beyond divalent, the gap and the moments can be false: r²SCAN with a U gave both to LaCuO₃, whose films are paramagnetic metals (Wang et al., arXiv:2504.07369, 2025).", "With a U, an order of the d orbitals can distort a crystal far more than it really does."], "caution": "The crystal's structure or ground state is in some doubt; see the notes after the results.", "values": {"filled_shells": {"Cu 3d": {"electrons_per_atom": 8.9, "centre_eV": -4.63, "lower_mark_eV": -6.5, "upper_mark_eV": -2.1}, "Co 3d": {"electrons_per_atom": 7.1, "centre_eV": -2.63, "lower_mark_eV": -5.7, "upper_mark_eV": -0.4}, "O 2p": {"electrons_per_atom": 5.0, "centre_eV": -3.15, "lower_mark_eV": -5.8, "upper_mark_eV": -0.7}}, "shares_within_0.3_eV_of_the_valence_band_top_percent": {"O 2p": 51, "Co 3d": 43, "Cu 3d": 4, "the rest": 2}, "shares_within_0.3_eV_of_the_conduction_band_bottom_percent": {"Co 3d": 59, "O 2p": 24, "Cu 3d": 15, "the rest": 2}, "shares_of_the_highest_filled_state_percent": {"O 2p": 56, "Co 3d": 43, "the rest": 1}, "shares_of_the_lowest_empty_state_percent": {"Co 3d": 46, "O 2p": 26, "Cu 3d": 25, "the rest": 4}}, "structure": {"cell": {"a": 4.864, "b": 8.377, "c": 9.821, "beta": 99.27}, "sites": [["Li", "4c", 0.0894, 0, 0.2556], ["Li", "4c", 0.0911, 0.3341, 0.2565], ["Cu", "2a", 0, 0.6734, 0], ["Co", "2a", 0, 0.0054, 0], ["Co", "2a", 0, 0.3407, 0], ["Co", "2b", 0, 0.1688, 0.5], ["Co", "2b", 0, 0.5031, 0.5], ["Co", "2b", 0, 0.8334, 0.5], ["O", "4c", 0.1168, 0.1757, 0.8942], ["O", "4c", 0.1375, 0.4948, 0.8934], ["O", "4c", 0.1387, 0.8458, 0.8928], ["O", "4c", 0.1952, 0.9967, 0.6023], ["O", "4c", 0.2008, 0.3379, 0.6022], ["O", "4c", 0.2044, 0.6705, 0.603]], "relaxed_in": "r²SCAN+U (U = 3 eV on Cu and 2.3 eV on Co)", "starting_structure": "a calculated one from the Alexandria database"}, "ground_state": {"method": "r²SCAN+U", "program": "our DFT code", "energy_above_hull_meV_per_atom": 69, "magnetic_order": "antiferromagnetic"}, "notes_on_the_results": {"notes": ["The remaining notes are on the crystal's structure and ground state.", "The crystal's relaxation began in space group C2/m with 22 atoms in the primitive cell, and didn't keep that symmetry.", "The electrons with a U may settle in several states, and this is the lowest that a search found in this cell."]}, "run_times": {"this_property": ["Our DFT code, r²SCAN+U single point with density of states (44 atoms, 45 k-points, 504-point k-mesh for the density of states, spin-polarised): 7.0 min on 16 vCPUs (Intel Xeon)."]}}